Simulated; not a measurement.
{"formula": "RbNi2F6", "space_group": "Fd-3m", "property": "orbital make-up of the electronic states", "method": {"name": "r²SCAN+U (U = 2.4 eV on Ni), with Löwdin's projections of the states", "program": "our DFT code", "known_error": "In our tests on eleven compounds of Cr to Ni, VASP's U, which acts on other orbitals than our DFT code's, gave the d states 1 to 9 points more of the valence edge, in one made the lowest empty state another band's, and moved the d states' centre up by up to 0.4 eV and the anion's p down by up to 0.6 in the five where those were compared, while another choice of orbitals often changes a share by 10 to 60% of itself."}, "notes": ["Our DFT code projects the states on free atoms' orbitals, made orthogonal by Löwdin's method, and our own script averages over energy, so counts and shares are approximate.", "A shell's centre is the mean energy of the middle 80% of its filled states, over all its element's atoms, and its marks are the means around their 10% and 90% points. Its count includes its share of the bonds, so a formally empty shell has one too.", "What a shell has below the lowest energy that is counted, as in the 2s bands of N, O and F, is left out, so its count can be short.", "Energies are from the Fermi level, and states are counted down to −12 eV, or −17 for Rb 4p. A shell may have gaps between its marks, so its centre is a mean and needn't be a level. Weight in a distant band can pull a mark far out, and the centre too.", "The U lowers the filled states of the shell that it acts on and raises the empty ones, so these figures depend on its size.", "Densities of states are of both spins, and are converged to about 5%, except beside narrow peaks and in dips. Those at the Fermi level are averaged over about 0.1 eV, so beside a steep edge they take in its tail.", "The empty d shell of Rb isn't projected on, though those of Ca, Sr and Ba are. So the other atoms' figures take in part of that weight, and can read up to about a fifth higher than they would beside one of those three.", "The rest of the states lies in shells that aren't named, such as most elements' outer s, or in no orbital, as between the atoms. Most metals' empty p shells aren't projected on, so their neighbours' counts and shares take in part of that weight.", "These states are calculated without spin–orbit coupling, which would split Rb 4p.", "The remaining notes are on the crystal's structure and ground state.", "r²SCAN+U can choose the wrong magnetic order, or give one to a crystal that really has none."], "caution": "The crystal's structure or ground state is in some doubt; see the notes after the results.", "structure": {"origin_choice": 2, "cell": {"a": 10.067}, "sites": [["Rb", "8a", 0.125, 0.125, 0.125], ["Ni", "16d", 0.5, 0.5, 0.5], ["F", "48f", 0.4288, 0.125, 0.125]], "relaxed_in": "r²SCAN+U (U = 2.4 eV on Ni)", "starting_structure": "a calculated one from the Materials Project"}, "values": {"filled_shells": {"Rb 4p": {"electrons_per_atom": 6.0, "centre_eV": -8.62, "lower_mark_eV": -8.7, "upper_mark_eV": -8.5}, "Ni 3d": {"electrons_per_atom": 8.0, "centre_eV": -2.66, "lower_mark_eV": -5.5, "upper_mark_eV": -0.9}, "F 2p": {"electrons_per_atom": 5.7, "centre_eV": -3.39, "lower_mark_eV": -5.5, "upper_mark_eV": -1.4}}, "states_at_the_fermi_level_per_eV_per_atom": 0.16, "mean_states_per_eV_per_atom_in_ranges_from_the_fermi_level": {"−1.5 to 0 eV": 0.75, "−0.3 to 0 eV": 0.18, "0 to 0.3 eV": 0.19, "0 to 1.5 eV": 0.074}, "shares_at_the_fermi_level_percent": {"F 2p": 54, "Ni 3d": 44, "the rest": 2}, "states_at_the_fermi_level_per_eV_per_atom_of_its_element": {"Ni 3d": 0.32, "F 2p": 0.13}}, "ground_state": {"method": "r²SCAN+U", "program": "our DFT code", "energy_above_hull_meV_per_atom": 21, "magnetic_order": "ferromagnetic"}, "notes_on_the_results": {"notes": ["Within 1.5 eV of the Fermi level the density of states, per eV and atom and averaged over about 0.1 eV, is highest (1.89) at −1.40 eV. It stays above half of that from −1.53 to −0.83 eV, which reaches beyond those 1.5 eV. Within 1.5 eV of the Fermi level it is lowest (0.000) at the upper end of that range.", "The remaining notes are on the crystal's structure and ground state.", "The crystal's relaxation began in space group Imma with 18 atoms in the primitive cell, and ended within 0.03 Å of the higher symmetry of space group Fd-3m.", "The gap depends on the magnetic order: on the k-points of the final runs in r²SCAN+U, an order with opposed spins at +19.8 meV per Ni has a gap of about 0.5 eV, where the given order has none.", "The electrons with a U may settle in several states, and this is the lowest that a search found in this cell.", "The crystal comes out as a metal with its U, which suits insulators: a U favours moments, and an order of charges or orbitals that would open a gap can be missed."]}, "run_times": {"this_property": ["Our DFT code, r²SCAN+U single point with density of states (18 atoms, 7×7×7 k-mesh, 13×13×13 k-mesh for the density of states, spin-polarised): 2.5 min on 16 vCPUs (AMD EPYC)."]}}